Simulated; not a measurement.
{"formula": "Sc2HfRh4Zn", "space_group": "R-3m", "property": "optical response and colour of a metal", "method": {"name": "r²SCAN", "program": "dft", "known_error": "In our tests on 21 metals, its reflectance near 633 nm missed the measured one by 4 percentage points in the median, but by 19 to 28 in copper, TiN and AuAl₂, and in an earlier test by 38 in VN."}, "notes": ["The spectrum is that of independent particles, without local fields or spin–orbit coupling. The free electrons' damping isn't calculated, but taken as 0.1 eV. The transitions between bands are smeared by 0.1 eV, and their lifetimes, which would smooth peaks and dips, are left out.", "A reflectance is a flat surface's at normal incidence, and the colour is that of its mirror reflection in daylight. They and ε are means over polarisations. The film is free-standing and has that mean ε, and the sunlight is AM1.5G. The sphere is far smaller than the wavelength, and a value for a range is a mean over photon energy. The dip is the lowest clear local minimum from 390 to 750 nm, and its place is only rough.", "The lowest plasmon is taken as the first energy at which ε₁ rises through zero with an ε₂ under 2, or under 5 if that zero is sharp. The strongest peak of energy loss can lie far higher. Over 8 eV ε₁ often grazes zero, so the plasmon can be many eV wide, and another zero could have counted. Its energy hasn't been tested against measurement."], "structure": {"cell": {"a": 4.475, "c": 21.9}, "sites": [["Sc", "6c", 0, 0, 0.243], ["Hf", "3a", 0, 0, 0], ["Rh", "6c", 0, 0, 0.1226], ["Rh", "6c", 0, 0, 0.3742], ["Zn", "3b", 0, 0, 0.5]], "relaxed_in": "r²SCAN", "starting_structure": "a calculated one from the Alexandria database"}, "values": {"unscreened_plasma_energy_of_free_electrons_eV": 3.36, "least_unscreened_plasma_energy_over_polarisations_eV": 3.27, "polarisation_of_plasmon_and_onset": "none, as they are those of the mean ε", "lowest_plasmon_eV": 12.32, "interband_onset_eV": null, "reflectance_percent": {"450 nm": 36, "550 nm": 41, "633 nm": 51, "650 nm": 53}, "permittivity_at_633_nm": {"ε1": -2.7, "ε2": 13}, "dip_in_reflectance": {"wavelength_nm": 490, "reflectance_percent": 35}, "interband_ε2": {"0.5 eV": 85, "0.75 eV": 54, "1 eV": 43, "1.25 eV": 32, "1.5 eV": 21, "2 eV": 12, "3 eV": 11, "5 eV": 16}, "plasmonic_quality_−ε1/ε2_at_633_nm": 0.21, "colour_CIELAB": {"L*": 71, "a*": 7, "b*": 7, "C*": 10}, "sunlight_absorbed_by_an_opaque_piece_percent": 44, "daylight_through_a_10_nm_film_percent": 39, "width_of_hyperbolic_range_eV": 0.0, "absorption_of_a_small_sphere_in_water_um2_per_um3": {"400 to 700 nm": 17, "700 to 1350 nm": 5.6}, "mean_interband_ε2_from_800_to_2500_nm": 44}, "ground_state": {"method": "r²SCAN", "program": "dft", "energy_above_hull_meV_per_atom": 21, "magnetic_order": "none"}, "notes_on_the_results": {"notes": ["The free electrons' plasma energy is 3.36 eV (3.4 across c and 3.3 along c). The mean ε₁ first rises through zero at 2.19 eV, but with an ε₂ of 11 that is too damped to count as a plasmon. The lowest zero that is sharp, or has little loss, is the plasmon at 12.32 eV.", "Up to 8 eV, the mean ε₂ of the transitions between bands has a local peak of 17 at 4.6 eV. It is already over 1 at 0.3 eV, the lowest energy that is looked at, so no onset is given. A clear window, in which it stays under 1 just above the plasmon, is looked for only where the plasmon lies under 5 eV.", "At 633 nm, depending on the polarisation, it reflects 52% across c and 49% along c, a contrast of 3 points.", "Between 0.5 and 5 eV, a small sphere of it in water absorbs with its most prominent peak at 2.28 eV, where its cross-section for each volume is 21 μm² per μm³ and ε is 0.55 + 9.0i for the polarisation that absorbs most. By 5 eV that cross-section has risen further, to 34. The sphere's plasmon needs ε₁ near −3.5 and a small ε₂.", "From 4.70 eV to 4.86 eV, ε₁ is negative for one polarisation and positive for another, and that is the widest of several such stretches. But to count as hyperbolic it has to be larger in size than ε₂ in both, and no such range is 0.05 eV wide. Within that stretch it comes nearest at 4.79 eV, where ε is −1.2 + 17i across c and 1.3 + 18i along c."]}, "run_times": {"this_property": ["r²SCAN single point with independent-particle optics (8 atoms, 500 k-points, 140 bands, k·p interpolation between the k-points): 1.8 min on 4 vCPUs (AMD EPYC)."]}}